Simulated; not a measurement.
{"material": "Ti₃Pt on Ga₂AsSb(110)", "family": "metallic compounds on III–V and II–VI semiconductors", "design": {"semiconductor": "Ga2AsSb", "face": "(110)", "contact": "Ti3Pt"}, "name": "Ti₃Pt on Ga₂AsSb(110)", "semiconductor": "Ga2AsSb", "semiconductor_face": "(110)", "contact": "Ti3Pt", "contact_structure": "relaxed from COD 1523943", "contact_space_group": "Pm-3n", "spin": "none, so any magnetic order is left out", "terminating_element": null, "segregated_element": null, "method": "Periodic cells of alternating semiconductor and contact, each with two interfaces and its own orientation of the contact, which takes the strain. The learned potential PET-MAD chose each cell's endings and arrangement. Our DFT code then relaxed all but the semiconductor's middle in r²SCAN (PAW, 480 eV). A barrier joins r²SCAN's Fermi level to the bulk's HSE06 band edges through the electrostatic potential in that middle, with spin–orbit coupling in the valence edge. It and the interface energy are means of the cell's two interfaces. The interface energy is against the bulk semiconductor and the strained contact, whose strain energy is the learned potential's, at the chemical potentials given, which are in the middle of any range that is left free, and against the pure element for any added atoms. That with no reservoir has each cell at the potentials that favour it least, of those that the two crystals allow with the difference between the two mixed elements held as given. A relaxation has settled once its forces are under 0.12 eV/Å and the next step promises under 0.03 eV, or once they are under 0.35 eV/Å and two steps have gained under 0.03 eV.", "check_against_measurements": {"summary": "This method failed its comparison with measurements on such contacts. Against 47 published barriers of cleanly laid contacts on III–V crystals, nearly all pure metals and two on an antimony-covered face, it was 0.30 eV off (root mean square), and 0.19 eV too low on average. The difference between two contacts on one crystal was 0.22 eV off, which is worse than the 0.17 eV of predicting none, though the difference between two semiconductors under one metal did beat that. These compounds, the ordered alloys and interface energies are unchecked. So these values are this method's, and aren't known to be a real contact's.", "properties": {}}, "notes": ["arsenic's chemical potential is against its layers as r²SCAN relaxed them, which lie much further apart than in grey arsenic", "every interface is clean and at 0 K; the search lets the outer 3 to 4 Å of each crystal mix, which for a reactive metal can take up most or all of the contact, as that may be only 11 Å thick", "the search is short and can miss the lowest arrangement, and the barriers have no image lowering or band bending", "the k-mesh is shifted to leave out the zone's centre, so states at a band's very edge aren't sampled; a negative barrier means that the Fermi level lies in the band, and its size is rough", "VASP supplied the band edges' small steps from the k-mesh to the true extrema, and the spin–orbit shift", "the two mixed elements' chemical potentials differ as the energies of formation of GaAs and GaSb do, or as nearly as the contact allows", "Ga₂AsSb is an ordered crystal, which stands for the alloy with equal parts", "a parent compound's calculated gap is 0.2 to 0.4 eV too narrow, so this crystal's is probably narrower than the real alloy's"], "caution": "Some of these results are doubtful; see the notes after them.", "electron_barrier_eV": -0.1, "hole_barrier_eV": 0.51, "hse06_band_gap_eV": 0.41, "interface_energy_J_per_m2": 0.34, "interface_energy_with_no_reservoir_J_per_m2": 0.64, "values_are": "means over the cells", "cells_without_a_result": 0, "barrier_standard_error_eV": 0.16, "barrier_standard_error_is": "from the difference between a cell's two interfaces", "chemical_potentials_against_the_elements_eV": {"Ga": -0.2, "As": -0.63, "Sb": -0.2, "Ti": -0.47, "Pt": -1.4}, "cells": [{"contact_face": "(110)", "contact_strains_percent": [1.8, 1.8], "area_angstrom2": 74.0, "formula": "As21Ga37Pt16Sb18Ti53", "electron_barrier_eV": -0.1, "hole_barrier_eV": 0.51, "interface_energy_J_per_m2": 0.34, "rough_electron_barriers_at_the_semiconductors_upper_and_lower_faces_from_the_field_in_its_middle_eV": [-0.26, 0.06], "k_mesh": [4, 4, 1], "largest_force_eV_per_angstrom": 0.048, "relaxation_settled": true, "thickest_mixed_layer_angstrom": 1.7, "contact_atoms": 69, "contact_atoms_over_3.6_angstrom_from_the_semiconductors": 43, "structure_from_the_learned_potential": {"lattice_angstrom": [[4.176, 5.905, 0.0], [-8.351, 5.905, 0.0], [-0.438, -2.265, 40.719]], "species": ["Pt", "Pt", "Pt", "Pt", "Ti", "Ti", "Ti", "Ti", "Ti", "Ti", "Ti", "Ti", "Ga", "Ga", "Ti", "Ti", "As", "Ga", "As", "As", "Ti", "Ga", "Sb", "Sb", "Ga", "Sb", "Ga", "As", "As", "As", "Ga", "Ga", "Ga", "Ga", "Ga", "Ga", "Sb", "Sb", "Sb", "As", "Ga", "As", "Ga", "As", "Ga", "Ga", "Sb", "Ga", "Sb", "Ga", "Sb", "As", "Ga", "As", "Ga", "As", "Ga", "Ga", "Sb", "Ga", "Sb", "Ga", "Sb", "As", "Ga", "As", "Ga", "As", "Ga", "Ga", "Sb", "Ga", "Sb", "Ga", "Sb", "As", "As", "As", "Ga", "Ga", "Ga", "Ga", "Ga", "Ga", "Sb", "Sb", "Sb", "As", "As", "Ti", "Ti", "As", "Ga", "Ti", "Ti", "Ti", "Ti", "Pt", "Pt", "Pt", "Pt", "Ti", "Ti", "Ti", "Ti", "Ti", "Ti", "Ti", "Ti", "Ti", "Ti", "Ti", "Ti", "Pt", "Pt", "Pt", "Pt", "Ti", "Ti", "Ti", "Ti", "Ti", "Ti", "Ti", "Ti", "Ti", "Ti", "Ti", "Ti", "Pt", "Pt", "Pt", "Pt", "Ti", "Ti", "Ti", "Ti", "Ti", "Ti", "Ti", "Ti", "Ti", "Ti", "Ti", "Ti"], "cartesian_positions_angstrom": [[-1.76, 2.934, -16.984], [2.428, 4.436, -17.024], [-1.762, 7.32, -16.962], [-5.914, 5.861, -16.982], [-3.175, 9.628, -16.149], [-0.219, 0.64, -16.127], [0.771, 6.624, -15.936], [-4.302, 3.581, -15.903], [-5.899, 8.175, -15.491], [-3.901, 6.679, -15.424], [0.37, 3.547, -15.39], [-1.766, 5.112, -15.179], [-1.968, 2.261, -14.363], [-1.507, 7.919, -14.342], [2.967, 5.185, -14.275], [-6.374, 5.016, -14.058], [-4.052, 8.9, -13.856], [0.574, 1.423, -13.748], [-3.824, 4.833, -13.647], [0.383, 5.256, -13.598], [2.068, 3.433, -12.727], [-4.631, 11.43, -11.579], [-2.028, 7.512, -11.616], [-2.017, 1.801, -11.602], [-4.08, 5.841, -11.376], [-6.495, 6.974, -11.306], [0.114, 6.1, -11.245], [-4.259, 10.254, -9.384], [0.073, 4.496, -9.351], [-4.152, 4.455, -9.336], [-2.083, 9.008, -9.458], [-2.027, 3.188, -9.398], [-6.306, 8.882, -9.349], [-4.226, 11.668, -7.309], [-4.154, 5.825, -7.273], [0.031, 5.852, -7.261], [-2.075, 7.412, -7.351], [2.113, 7.429, -7.35], [-6.3, 7.314, -7.274], [-4.176, 4.429, -5.22], [-2.088, 8.96, -5.22], [-4.176, 10.334, -5.22], [2.088, 3.055, -5.22], [0.0, 4.429, -5.22], [-2.088, 3.055, -5.22], [-4.176, 5.803, -3.132], [-2.088, 7.381, -3.132], [-4.176, 11.708, -3.132], [-6.264, 7.381, -3.132], [0.0, 5.803, -3.132], [2.088, 7.381, -3.132], [-4.176, 4.429, -1.044], [-2.088, 8.96, -1.044], [-4.176, 10.334, -1.044], [2.088, 3.055, -1.044], [0.0, 4.429, -1.044], [-2.088, 3.055, -1.044], [-4.176, 5.803, 1.044], [-2.088, 7.381, 1.044], [-4.176, 11.708, 1.044], [-6.264, 7.381, 1.044], [0.0, 5.803, 1.044], [2.088, 7.381, 1.044], [-4.176, 4.429, 3.132], [-2.088, 8.96, 3.132], [-4.176, 10.334, 3.132], [2.088, 3.055, 3.132], [0.0, 4.429, 3.132], [-2.088, 3.055, 3.132], [-4.176, 5.803, 5.22], [-2.088, 7.381, 5.22], [-4.176, 11.708, 5.22], [-6.264, 7.381, 5.22], [0.0, 5.803, 5.22], [2.088, 7.381, 5.22], [-4.122, 10.302, 7.228], [-0.013, 4.445, 7.28], [-4.202, 4.404, 7.331], [-6.264, 9.015, 7.273], [-2.108, 3.097, 7.288], [-2.05, 8.856, 7.399], [-4.129, 11.908, 9.032], [-0.067, 5.853, 9.305], [-4.172, 5.684, 9.469], [2.016, 7.482, 9.464], [-6.136, 7.573, 9.522], [-2.158, 7.401, 9.702], [0.319, 3.996, 10.919], [-4.172, 10.347, 10.945], [-0.06, 1.424, 11.488], [-6.221, 5.834, 11.663], [-4.253, 4.278, 11.824], [-2.265, 2.664, 12.055], [-5.9, 8.873, 12.149], [-1.661, 5.791, 12.238], [1.53, 5.782, 12.293], [-2.586, 8.712, 12.239], [-4.218, 6.625, 13.248], [-0.173, 7.91, 13.322], [-0.179, 3.611, 13.352], [-4.25, 11.07, 13.34], [-6.868, 7.317, 14.115], [-1.654, 10.243, 14.164], [-2.743, 4.389, 14.178], [2.525, 7.231, 14.25], [-4.284, 8.72, 14.829], [1.953, 4.305, 14.895], [-0.099, 5.861, 14.951], [-2.174, 7.305, 14.983], [-3.745, 11.681, 15.87], [0.429, 8.813, 15.91], [-4.808, 5.842, 15.882], [-0.597, 2.883, 15.89], [-2.185, 9.509, 16.742], [1.986, 6.549, 16.773], [-6.365, 8.039, 16.729], [-2.183, 5.096, 16.766], [-4.817, 10.236, 17.594], [-0.6, 7.31, 17.653], [-3.746, 7.298, 17.614], [0.404, 4.363, 17.63], [-6.37, 5.82, 18.505], [-2.187, 2.869, 18.551], [-4.264, 4.36, 18.531], [-0.119, 1.377, 18.515], [-5.858, 8.768, 19.329], [-1.666, 5.822, 19.384], [-2.704, 8.789, 19.348], [1.463, 5.816, 19.393], [-4.264, 6.572, 20.219], [-0.106, 3.611, 20.257], [-4.291, 10.975, 20.219], [-0.094, 8.033, 20.267], [-6.892, 7.327, 21.11], [-2.672, 4.371, 21.195], [-1.668, 10.216, 21.141], [2.472, 7.272, 21.197], [-4.281, 8.774, 21.94], [-0.109, 5.813, 22.107], [-2.127, 7.32, 22.016], [1.931, 4.326, 22.029], [-3.777, 11.646, 22.75], [0.394, 8.757, 22.875], [-4.767, 5.919, 22.747], [-0.595, 2.87, 22.868]]}, "structure_relaxed_in_r2scan": {"lattice_angstrom": [[4.176, 5.905, 0.0], [-8.351, 5.905, 0.0], [-0.473, -2.214, 40.651]], "species": ["Pt", "Pt", "Pt", "Pt", "Ti", "Ti", "Ti", "Ti", "Ti", "Ti", "Ti", "Ti", "Ga", "Ga", "Ti", "Ti", "As", "Ga", "As", "As", "Ti", "Ga", "Sb", "Sb", "Ga", "Sb", "Ga", "As", "As", "As", "Ga", "Ga", "Ga", "Ga", "Ga", "Ga", "Sb", "Sb", "Sb", "As", "Ga", "As", "Ga", "As", "Ga", "Ga", "Sb", "Ga", "Sb", "Ga", "Sb", "As", "Ga", "As", "Ga", "As", "Ga", "Ga", "Sb", "Ga", "Sb", "Ga", "Sb", "As", "Ga", "As", "Ga", "As", "Ga", "Ga", "Sb", "Ga", "Sb", "Ga", "Sb", "As", "As", "As", "Ga", "Ga", "Ga", "Ga", "Ga", "Ga", "Sb", "Sb", "Sb", "As", "As", "Ti", "Ti", "As", "Ga", "Ti", "Ti", "Ti", "Ti", "Pt", "Pt", "Pt", "Pt", "Ti", "Ti", "Ti", "Ti", "Ti", "Ti", "Ti", "Ti", "Ti", "Ti", "Ti", "Ti", "Pt", "Pt", "Pt", "Pt", "Ti", "Ti", "Ti", "Ti", "Ti", "Ti", "Ti", "Ti", "Ti", "Ti", "Ti", "Ti", "Pt", "Pt", "Pt", "Pt", "Ti", "Ti", "Ti", "Ti", "Ti", "Ti", "Ti", "Ti", "Ti", "Ti", "Ti", "Ti"], "cartesian_positions_angstrom": [[-1.756, 2.885, -16.937], [2.448, 4.396, -16.976], [-1.724, 7.308, -16.931], [-5.897, 5.799, -16.945], [-3.174, 9.614, -16.086], [-0.191, 0.591, -16.11], [0.822, 6.578, -15.908], [-4.304, 3.548, -15.885], [-5.842, 8.113, -15.445], [-3.9, 6.635, -15.371], [0.403, 3.547, -15.372], [-1.76, 5.094, -15.25], [-1.931, 2.208, -14.342], [-1.444, 7.861, -14.311], [2.961, 5.115, -14.298], [-6.343, 5.022, -14.007], [-4.028, 8.884, -13.75], [0.599, 1.377, -13.751], [-3.785, 4.787, -13.616], [0.348, 5.231, -13.567], [2.023, 3.421, -12.661], [-4.743, 11.386, -11.548], [-2.056, 7.518, -11.625], [-2.048, 1.807, -11.597], [-4.088, 5.827, -11.385], [-6.539, 6.901, -11.299], [0.093, 6.096, -11.222], [-4.277, 10.264, -9.348], [0.063, 4.486, -9.34], [-4.164, 4.462, -9.324], [-2.107, 9.029, -9.469], [-2.042, 3.182, -9.398], [-6.312, 8.872, -9.38], [-4.221, 11.669, -7.3], [-4.165, 5.836, -7.274], [0.027, 5.855, -7.267], [-2.079, 7.424, -7.36], [2.114, 7.431, -7.344], [-6.305, 7.331, -7.281], [-4.176, 4.429, -5.22], [-2.088, 8.96, -5.22], [-4.176, 10.334, -5.22], [2.088, 3.055, -5.22], [0.0, 4.429, -5.22], [-2.088, 3.055, -5.22], [-4.176, 5.803, -3.132], [-2.088, 7.381, -3.132], [-4.176, 11.708, -3.132], [-6.264, 7.381, -3.132], [0.0, 5.803, -3.132], [2.088, 7.381, -3.132], [-4.176, 4.429, -1.044], [-2.088, 8.96, -1.044], [-4.176, 10.334, -1.044], [2.088, 3.055, -1.044], [0.0, 4.429, -1.044], [-2.088, 3.055, -1.044], [-4.176, 5.803, 1.044], [-2.088, 7.381, 1.044], [-4.176, 11.708, 1.044], [-6.264, 7.381, 1.044], [0.0, 5.803, 1.044], [2.088, 7.381, 1.044], [-4.176, 4.429, 3.132], [-2.088, 8.96, 3.132], [-4.176, 10.334, 3.132], [2.088, 3.055, 3.132], [0.0, 4.429, 3.132], [-2.088, 3.055, 3.132], [-4.176, 5.803, 5.22], [-2.088, 7.381, 5.22], [-4.176, 11.708, 5.22], [-6.264, 7.381, 5.22], [0.0, 5.803, 5.22], [2.088, 7.381, 5.22], [-4.113, 10.289, 7.208], [-0.016, 4.444, 7.262], [-4.201, 4.403, 7.316], [-6.258, 9.015, 7.281], [-2.104, 3.08, 7.304], [-2.05, 8.841, 7.421], [-4.119, 11.87, 9.048], [-0.069, 5.878, 9.276], [-4.179, 5.661, 9.466], [2.06, 7.451, 9.455], [-6.154, 7.554, 9.509], [-2.183, 7.392, 9.713], [0.349, 4.087, 10.928], [-4.171, 10.306, 10.927], [-0.066, 1.476, 11.577], [-6.246, 5.815, 11.656], [-4.202, 4.378, 11.892], [-2.285, 2.705, 12.045], [-5.897, 8.856, 12.136], [-1.534, 5.899, 12.335], [1.547, 5.8, 12.36], [-2.732, 8.687, 12.311], [-4.257, 6.668, 13.266], [-0.166, 7.952, 13.341], [-0.177, 3.648, 13.365], [-4.292, 11.064, 13.331], [-6.902, 7.336, 14.094], [-1.674, 10.224, 14.18], [-2.707, 4.481, 14.229], [2.516, 7.256, 14.239], [-4.299, 8.758, 14.894], [1.939, 4.347, 14.95], [-0.109, 5.878, 15.019], [-2.187, 7.33, 15.028], [-3.769, 11.706, 15.856], [0.408, 8.825, 15.893], [-4.822, 5.86, 15.851], [-0.609, 2.878, 15.884], [-2.199, 9.525, 16.754], [1.964, 6.569, 16.776], [-6.381, 8.048, 16.715], [-2.191, 5.119, 16.784], [-4.811, 10.272, 17.602], [-0.597, 7.349, 17.662], [-3.766, 7.286, 17.615], [0.376, 4.35, 17.638], [-6.38, 5.83, 18.48], [-2.191, 2.896, 18.529], [-4.281, 4.368, 18.524], [-0.124, 1.397, 18.499], [-5.875, 8.775, 19.315], [-1.67, 5.83, 19.378], [-2.715, 8.81, 19.344], [1.467, 5.849, 19.373], [-4.28, 6.586, 20.216], [-0.116, 3.626, 20.252], [-4.294, 10.999, 20.217], [-0.106, 8.056, 20.264], [-6.897, 7.342, 21.104], [-2.695, 4.396, 21.2], [-1.695, 10.236, 21.132], [2.469, 7.293, 21.189], [-4.303, 8.799, 21.919], [-0.11, 5.837, 22.03], [-2.161, 7.323, 21.987], [1.946, 4.357, 21.976], [-3.79, 11.675, 22.769], [0.364, 8.768, 22.861], [-4.788, 5.927, 22.752], [-0.598, 2.9, 22.847]]}}], "notes_on_the_results": {"notes": ["at electron barriers under 0.19 eV the Fermi level is inside r²SCAN's own conduction band, whose electrons may hold the barrier up", "in its cell the two crystals have mixed, so the interface isn't abrupt: the barrier there is that of the mixed layer found, and not of the contact's own crystal and face, and the interface energy includes the heat of that reaction, as far as this thin cell and short search let it go", "the search could add or remove atoms at the chemical potentials given, as if from a reservoir, and the interface energy includes what that gained; had the two crystals been their only source, with pure elements left over or the alloy's proportions shifted, the same cells would give 0.64 J/m², or less if those elements reacted in turn"]}, "run_times": ["structure search with the learned potential PET-MAD, 2 runs (145 to 178 atoms): 707 to 1,038 s each on 16 vCPUs (AMD EPYC).", "r²SCAN relaxation in our DFT code (145 atoms): 597 s on 16 vCPUs (Intel Xeon).", "r²SCAN single point in our DFT code (145 atoms): 1,120 s on 60 vCPUs (AMD EPYC)."]}